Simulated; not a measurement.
{"molecule": "LaCl2(NEtMe)", "what": "How dichloro(ethylmethylamido)lanthanum ionises, takes up an electron and breaks into ions, in the gas", "formula": "C3H8Cl2LaN", "ligands": {"NEtMe": "ethylmethylamido"}, "about": "Each species is calculated as one molecule in vacuum, in its lowest form found. Molecules are chosen to fill series, and some have never been made.", "series": ["The ions of MCl2(NEtMe), in the gas", "The ions of LaCl2X, in the gas", "Ions by the loss of Cl from MCl2(NEtMe), in the gas", "Ions by the loss of Cl from LaCl2X, in the gas", "Ions by the loss of NEtMe from MCl2(NEtMe), in the gas", "Ions by the loss of X from LaCl2X, in the gas"], "method": {"program": "PySCF 2.15.1, with density fitting. Our own code converges most of its orbitals, by direct minimisation, moves the atoms, and does some of its sums in a faster order.", "structures": "Relaxed in ωB97X-D3(BJ) and def2-TZVP (def2-SVP on C and H past 12 atoms), with core potentials beyond Kr, and with diffuse s and p functions for an anion. Differences of its forces gave the harmonic vibrations. Hirshfeld's charges and spins rest on spherical, spin-restricted Hartree–Fock atoms in their ground configurations, with fractional fillings.", "search": "A neutral's shapes, conformers and spins were searched with the learned potential OrbMol-v2, and then with DFT. Each ion was relaxed in its likely spins, first in def2-SVP, from the neutral's structure, from forms that the potential proposed and, with up to 8 atoms, from stretched and bent ones. It's the lowest form that any start reached, even if its bonds changed. Other isomers weren't searched for, and may lie lower. For LaCl(NEtMe), a low form with other bonds that the search had passed over was then tried in ωB97M-V. Whatever its spin, such a further form is given only if, with the shared terms, it's over 0.05 eV below the first in ωB97M-V, and below it in another functional too.", "energies": "Differences of single points on those structures, with all electrons and scalar relativity (X2C), in x2c-TZVPPall with diffuse s, p and d functions (on H, x2c-TZVPall with a diffuse s). Each electronic state is the lowest found in ωB97X-D3(BJ), and the other methods start from it. Open shells are unrestricted, and so is a singlet where that was found to lower it. The main method is ωB97M-V, whose VV10 term is added after convergence, and B2GP-PLYP is a double hybrid. Each species has the spin that is lowest in ωB97M-V, unless all three other functionals put another lower. PBE0, and r²SCAN more so, tend to spread a hole or an extra electron too widely, which makes such ions too stable. An anion counts only if it holds its electron, in ωB97M-V and at its own structure, since the energy of one that doesn't depends on the basis.", "CCSD(T)": "On BHandHLYP's determinant of the same state, in x2c-QZVPPall with diffuse s to f functions (on H, x2c-TZVPPall with diffuse s and p). The empty orbitals are cut to the natural ones with fillings over about 10⁻⁴, and MP2 adds the rest. The valence is correlated, with the outer core of groups 1 to 12 and the filled d shell of groups 13 and 14. It isn't extrapolated to a complete basis.", "shared_terms": "Every method's value includes the same spin–orbit shift, from two-component X2C with Boettger's screening, in a split-valence basis, with 30% exact and 70% non-collinear Slater exchange, whose spin part is scaled where a transition metal's spin would otherwise change. In tests that scaling itself lowered a state by up to 0.14 eV (2% of an ionisation energy), and which states had it isn't recorded. The shift can also miss much of a degenerate level's lowering, which matters most in small radicals of heavy metals. Adiabatic values and thresholds are for 0 K, with the same unscaled zero-point energies. Vertical ones have none. An affinity is positive where the anion lies below the neutral.", "neutrals_whose_search_was_refined_in_PBE0-D3(BJ)_in_dft": ["LaCl2(NEtMe)", "LaCl2", "NEtMe"]}, "checks_against_measurements": ["On 24 measured vertical ionisation energies of transition metals' compounds (d⁰ and d¹⁰ halides and oxides, metallocenes and two carbonyls), ωB97M-V is off by a mean of 0.22 eV (2.3%), which passes the limit of 5% that was set beforehand, as do its trends. It had no case like this one, so this counts as unchecked.", "On 23 measured adiabatic ionisation energies of transition metals' compounds (small oxides, carbonyls, Cp compounds and three monofluorides), ωB97M-V is off by a mean of 0.22 eV (2.9%), which passes the limit of 5% that was set beforehand, as do its trends. It had no case like this one, so this counts as unchecked.", "On 36 measured adiabatic electron affinities of transition metals' compounds (mostly oxides and carbonyls, with only two halides), ωB97M-V is off by a mean of 0.20 eV (9.8%), which passes the limit of 12% that was set beforehand, as do its trends. It had no case like this one, so this counts as unchecked.", "On 14 measured vertical detachment energies (two thirds of them of metal halides' closed-shell anions), ωB97M-V is off by a mean of 0.13 eV (2.7%), but that is too few to judge. It gave no value for 1 more. Its mean signed error is -2.0%, and its largest is 0.22 eV. Its differences between related molecules are 17% off, and 5 of the 5 that are clearly not zero have the right sign. The other methods' mean errors are PBE0-D3(BJ) 11.1% on 14, r²SCAN-D4 15.0% on 14, B2GP-PLYP-D3(BJ) 5.4% on 14, CCSD(T) 1.2% on 14.", "On 16 measured thresholds of dissociative ionisation (of halomethanes, three hydrides and three carbonyls), ωB97M-V is off by a mean of 0.25 eV (2.1%), which passes the limit of 3% that was set beforehand, as do its trends. It had no case like this one, so this counts as unchecked.", "Vertical affinities and the other thresholds have no check of their own."], "check_of_the_search": "120 of these molecules, of up to 25 atoms, were drawn at random and calculated again from other starts, with twice the search. Of 63 main-group ones, 59 kept their ionisation energies and adiabatic affinity within 0.05 eV (about 0.5% of an ionisation energy), and in 1 a value changed by over 0.2 eV or only one search found the ion. Of 57 with a transition metal, 54 kept their ionisation energies and adiabatic affinity within 0.05 eV (about 0.5% of an ionisation energy), and in none a value changed by over 0.2 eV or only one search found the ion.", "check_in_a_second_code": "Psi4 1.11 repeated ωB97M-V's single points for 56 small molecules drawn at random, from its own first guess and with no search for the electronic state. Of 99 adiabatic ionisation energies and affinities, 88 agree within 0.02 eV (about 0.2% of an ionisation energy, or 1% of an affinity), and 9 differ by over 0.1 eV. In 8 of those Psi4's total energies are the higher, as they would be if it stopped in a higher state. The median difference is 0.3 meV. ", "ionisation": {"vertical_ionisation_energy": {"eV": {"ωB97M-V": 8.27, "PBE0-D3(BJ)": 8.14, "r²SCAN-D4": 8.07, "B2GP-PLYP-D3(BJ)": 8.32, "CCSD(T)": 8.42}, "agreement": "They agree on its sign, and span 0.35 eV (4% of ωB97M-V's).", "of_which_eV": {"spin–orbit": 0.0}}, "adiabatic_ionisation_energy": {"eV": {"ωB97M-V": 7.51, "PBE0-D3(BJ)": 7.41, "r²SCAN-D4": 7.32, "B2GP-PLYP-D3(BJ)": 7.53, "CCSD(T)": 7.64}, "agreement": "They agree on its sign, and span 0.32 eV (4% of ωB97M-V's).", "of_which_eV": {"zero-point": -0.02, "spin–orbit": 0.03}}, "the_ion's_relaxation_from_the_neutral's_structure_in_ωB97M-V_eV": -0.77, "the_orbital_that_is_emptied_in_ωB97M-V": {"percent_on": {"N 2p": 67, "H 1s": 17, "La 5d": 9}, "rms_radius_Å": 1.6, "without_that_electron_it_is_a": "doublet"}}, "attachment": {"vertical_electron_affinity": {"eV": {"ωB97M-V": 0.75, "PBE0-D3(BJ)": 0.91, "r²SCAN-D4": 0.95, "B2GP-PLYP-D3(BJ)": 0.88, "CCSD(T)": 0.91}, "agreement": "They agree on its sign, and span 0.20 eV (27% of ωB97M-V's).", "of_which_eV": {"spin–orbit": 0.0}}, "adiabatic_electron_affinity": {"eV": {"ωB97M-V": 0.84, "PBE0-D3(BJ)": 0.96, "r²SCAN-D4": 1.0, "B2GP-PLYP-D3(BJ)": 0.95, "CCSD(T)": 1.0}, "agreement": "They agree on its sign, and span 0.16 eV (19% of ωB97M-V's).", "of_which_eV": {"zero-point": 0.03, "spin–orbit": -0.01}}, "anion's_vertical_detachment_energy": {"eV": {"ωB97M-V": 0.98, "PBE0-D3(BJ)": 1.12, "r²SCAN-D4": 1.12, "B2GP-PLYP-D3(BJ)": 1.08, "CCSD(T)": 1.13}, "agreement": "They agree on its sign, and span 0.15 eV (15% of ωB97M-V's).", "of_which_eV": {"spin–orbit": 0.0}}, "the_ion's_relaxation_from_the_neutral's_structure_in_ωB97M-V_eV": -0.08, "the_extra_electron's_orbital_in_the_relaxed_anion_in_ωB97M-V": {"percent_on": {"La 6s": 43, "La 5d": 38, "beyond the free atoms' filled and partly filled shells": 18}, "rms_radius_Å": 2.6, "without_that_electron_it_is_a": "singlet"}}, "breaking": {"a_threshold_is": "The least energy that an electron has to bring, for two parts at rest in their lowest forms. An ion can appear later than that, since no barrier or rate of breaking is calculated, and attachment happens only at the molecule's resonances, which aren't calculated either. A negative threshold means that the step gives out energy. To break a bond into neutrals or an ion pair, an electron usually has to excite the molecule first, which can take several eV more than the energy given. Only the breaks that are listed were calculated, and another, such as one within a ligand or the loss of H2 or HX, may need less.", "breaks": [{"parts": [{"species": "LaCl(NEtMe)", "name": "chloro(ethylmethylamido)lanthanum", "spins": {"LaCl(NEtMe)": "doublet", "LaCl(NEtMe)⁺": "singlet", "LaCl(NEtMe)⁻": "singlet"}, "in_ωB97M-V_eV": {"adiabatic ionisation energy": 4.98, "adiabatic electron affinity": 0.92}, "notes": ["LaCl(NEtMe) has 1 further La–C contact at a bonding distance (3.04 Å)."]}, {"species": "Cl", "name": "chlorine atom", "spins": {"Cl": "doublet", "Cl⁺": "triplet", "Cl⁻": "singlet"}, "in_ωB97M-V_eV": {"adiabatic ionisation energy": 12.99, "adiabatic electron affinity": 3.59}}], "thresholds": [{"bond dissociation energy at 0 K": "LaCl2(NEtMe) → LaCl(NEtMe) + Cl", "eV": {"ωB97M-V": 5.52, "PBE0-D3(BJ)": 5.36, "r²SCAN-D4": 5.36, "B2GP-PLYP-D3(BJ)": 5.41, "CCSD(T)": 5.37}, "agreement": "They agree on its sign, and span 0.16 eV (3% of ωB97M-V's).", "of_which_eV": {"zero-point": -0.03, "spin–orbit": 0.02}}, {"dissociative ionisation": "e⁻ + LaCl2(NEtMe) → LaCl(NEtMe)⁺ + Cl + 2 e⁻", "eV": {"ωB97M-V": 10.5, "PBE0-D3(BJ)": 10.43, "r²SCAN-D4": 10.44, "B2GP-PLYP-D3(BJ)": 10.47, "CCSD(T)": 10.44}, "agreement": "They agree on its sign, and span 0.07 eV (1% of ωB97M-V's).", "of_which_eV": {"zero-point": 0.0, "spin–orbit": 0.0}, "dissociation_energy_of_LaCl2(NEtMe)⁺_into_these_in_ωB97M-V_eV": 2.99}, {"dissociative ionisation": "e⁻ + LaCl2(NEtMe) → LaCl(NEtMe) + Cl⁺ + 2 e⁻", "eV": {"ωB97M-V": 18.51, "PBE0-D3(BJ)": 18.33, "r²SCAN-D4": 18.39, "B2GP-PLYP-D3(BJ)": 18.3, "CCSD(T)": 18.27}, "agreement": "They agree on its sign, and span 0.24 eV (1% of ωB97M-V's).", "of_which_eV": {"zero-point": -0.03, "spin–orbit": 0.04}, "dissociation_energy_of_LaCl2(NEtMe)⁺_into_these_in_ωB97M-V_eV": 11.0}, {"dissociative attachment": "e⁻ + LaCl2(NEtMe) → LaCl(NEtMe)⁻ + Cl", "eV": {"ωB97M-V": 4.6, "PBE0-D3(BJ)": 4.56, "r²SCAN-D4": 4.51, "B2GP-PLYP-D3(BJ)": 4.53, "CCSD(T)": 4.27}, "agreement": "They agree on its sign, and span 0.33 eV (7% of ωB97M-V's).", "of_which_eV": {"zero-point": -0.06, "spin–orbit": -0.02}, "dissociation_energy_of_LaCl2(NEtMe)⁻_into_these_in_ωB97M-V_eV": 5.44}, {"dissociative attachment": "e⁻ + LaCl2(NEtMe) → LaCl(NEtMe) + Cl⁻", "eV": {"ωB97M-V": 1.94, "PBE0-D3(BJ)": 1.84, "r²SCAN-D4": 1.79, "B2GP-PLYP-D3(BJ)": 1.9, "CCSD(T)": 1.85}, "agreement": "They agree on its sign, and span 0.15 eV (8% of ωB97M-V's).", "of_which_eV": {"zero-point": -0.03, "spin–orbit": 0.06}, "dissociation_energy_of_LaCl2(NEtMe)⁻_into_these_in_ωB97M-V_eV": 2.78}, {"ion pair": "e⁻ + LaCl2(NEtMe) → LaCl(NEtMe)⁺ + Cl⁻ + e⁻", "eV": {"ωB97M-V": 6.91, "PBE0-D3(BJ)": 6.91, "r²SCAN-D4": 6.87, "B2GP-PLYP-D3(BJ)": 6.96, "CCSD(T)": 6.91}, "agreement": "They agree on its sign, and span 0.09 eV (1% of ωB97M-V's).", "of_which_eV": {"zero-point": 0.0, "spin–orbit": 0.04}}]}, {"parts": [{"species": "LaCl2", "name": "lanthanum dichloride", "spins": {"LaCl2": "doublet", "LaCl2⁺": "singlet", "LaCl2⁻": "singlet"}, "in_ωB97M-V_eV": {"adiabatic ionisation energy": 5.86, "adiabatic electron affinity": 1.28}}, {"species": "NEtMe", "name": "ethylmethylaminyl radical", "spins": {"NEtMe": "doublet", "NEtMe⁺": "singlet", "NEtMe⁻": "singlet"}, "in_ωB97M-V_eV": {"adiabatic ionisation energy, to NEtMe⁺ (rearranged)": 5.19, "adiabatic electron affinity": 0.57}, "notes": ["NEtMe⁺ has 1 stretched or broken C–H bond (1.97 Å) and 1 new N–H contact at a bonding distance (1.02 Å).", "In the search's def2-SVP, the lowest form with the neutral's bonds is a triplet 3.6 eV higher, which may not be a minimum."]}], "thresholds": [{"bond dissociation energy at 0 K": "LaCl2(NEtMe) → LaCl2 + NEtMe", "eV": {"ωB97M-V": 3.84, "PBE0-D3(BJ)": 3.65, "r²SCAN-D4": 3.54, "B2GP-PLYP-D3(BJ)": 3.8, "CCSD(T)": 3.88}, "agreement": "They agree on its sign, and span 0.34 eV (9% of ωB97M-V's).", "of_which_eV": {"zero-point": -0.09, "spin–orbit": 0.05}}, {"dissociative ionisation": "e⁻ + LaCl2(NEtMe) → LaCl2⁺ + NEtMe + 2 e⁻", "eV": {"ωB97M-V": 9.69, "PBE0-D3(BJ)": 9.59, "r²SCAN-D4": 9.47, "B2GP-PLYP-D3(BJ)": 9.75, "CCSD(T)": 9.82}, "agreement": "They agree on its sign, and span 0.35 eV (4% of ωB97M-V's).", "of_which_eV": {"zero-point": -0.09, "spin–orbit": 0.05}, "dissociation_energy_of_LaCl2(NEtMe)⁺_into_these_in_ωB97M-V_eV": 2.18}, {"dissociative ionisation": "e⁻ + LaCl2(NEtMe) → LaCl2 + NEtMe⁺ (rearranged) + 2 e⁻", "eV": {"ωB97M-V": 9.03, "PBE0-D3(BJ)": 8.93, "r²SCAN-D4": 8.91, "B2GP-PLYP-D3(BJ)": 8.97, "CCSD(T)": 9.1}, "agreement": "They agree on its sign, and span 0.19 eV (2% of ωB97M-V's).", "of_which_eV": {"zero-point": 0.04, "spin–orbit": 0.05}, "dissociation_energy_of_LaCl2(NEtMe)⁺_into_these_in_ωB97M-V_eV": 1.52}, {"dissociative attachment": "e⁻ + LaCl2(NEtMe) → LaCl2⁻ + NEtMe", "eV": {"ωB97M-V": 2.56, "PBE0-D3(BJ)": 2.53, "r²SCAN-D4": 2.35, "B2GP-PLYP-D3(BJ)": 2.53, "CCSD(T)": 2.43}, "agreement": "They agree on its sign, and span 0.21 eV (8% of ωB97M-V's).", "of_which_eV": {"zero-point": -0.1, "spin–orbit": 0.04}, "dissociation_energy_of_LaCl2(NEtMe)⁻_into_these_in_ωB97M-V_eV": 3.4}, {"dissociative attachment": "e⁻ + LaCl2(NEtMe) → LaCl2 + NEtMe⁻", "eV": {"ωB97M-V": 3.27, "PBE0-D3(BJ)": 3.16, "r²SCAN-D4": 3.04, "B2GP-PLYP-D3(BJ)": 3.23, "CCSD(T)": 3.25}, "agreement": "They agree on its sign, and span 0.23 eV (7% of ωB97M-V's).", "of_which_eV": {"zero-point": -0.17, "spin–orbit": 0.05}, "dissociation_energy_of_LaCl2(NEtMe)⁻_into_these_in_ωB97M-V_eV": 4.11}, {"ion pair": "e⁻ + LaCl2(NEtMe) → LaCl2⁻ + NEtMe⁺ (rearranged) + e⁻", "eV": {"ωB97M-V": 7.75, "PBE0-D3(BJ)": 7.81, "r²SCAN-D4": 7.71, "B2GP-PLYP-D3(BJ)": 7.7, "CCSD(T)": 7.64}, "agreement": "They agree on its sign, and span 0.17 eV (2% of ωB97M-V's).", "of_which_eV": {"zero-point": 0.03, "spin–orbit": 0.04}}]}], "notes": ["In ωB97M-V the lowest dissociative ionisation here is e⁻ + LaCl2(NEtMe) → LaCl2 + NEtMe⁺ (rearranged) + 2 e⁻, at 9.03 eV. It's the lowest in the other methods too.", "Of the thresholds given, the lowest whose ion keeps its own bonds is e⁻ + LaCl2(NEtMe) → LaCl2⁺ + NEtMe + 2 e⁻, at 9.69 eV.", "In ωB97M-V the lowest dissociative attachment here is e⁻ + LaCl2(NEtMe) → LaCl(NEtMe) + Cl⁻, at 1.94 eV. It's the lowest in the other methods too."]}, "structures": [{"species": "LaCl2(NEtMe)", "spin": "singlet", "in_ωB97X-D3(BJ)": {"parts": [{"part": "La", "count": 1, "Hirshfeld_charge_e": 0.89}, {"part": "Cl", "count": 2, "distances_Å": {"La–Cl": 2.63}, "Hirshfeld_charge_e": -0.36}, {"part": "NEtMe", "count": 1, "distances_Å": {"La–N": 2.248}, "Hirshfeld_charge_e": -0.17}], "angles_degrees": {"Cl–La–Cl": [123], "Cl–La–N": [115, 122]}, "zero_point_energy_eV": 3.041, "atoms_Å": "La 0.000 0.000 0.000; Cl 2.074 -1.607 -0.192; Cl -0.314 2.126 -1.516; C -3.157 1.110 0.852; C -2.930 -0.160 1.664; N -1.617 -0.705 1.393; C -1.320 -1.920 2.130; H -3.085 0.915 -0.232; H -4.152 1.540 1.039; H -2.413 1.887 1.103; H -3.720 -0.901 1.421; H -3.046 0.065 2.745; H -2.026 -2.741 1.898; H -0.305 -2.287 1.876; H -1.343 -1.765 3.227"}}, {"species": "LaCl2(NEtMe)⁺", "spin": "doublet", "⟨S²⟩_in_ωB97M-V": 0.75, "starts_relaxed": {"by the learned potential": 26, "by DFT": 3}, "in_ωB97X-D3(BJ)": {"parts": [{"part": "La", "count": 1, "Hirshfeld_charge_e": 1.02, "Hirshfeld_spin": 0.03}, {"part": "Cl", "count": 2, "distances_Å": {"La–Cl": 2.538}, "Hirshfeld_charge_e": -0.25, "Hirshfeld_spin": 0.0}, {"part": "NEtMe", "count": 1, "distances_Å": {"La–N": 2.516}, "Hirshfeld_charge_e": 0.49, "Hirshfeld_spin": 0.96}], "angles_degrees": {"Cl–La–Cl": [114], "Cl–La–N": [92, 93]}, "zero_point_energy_eV": 3.017, "atoms_Å": "La 0.000 0.000 0.000; Cl -0.285 0.270 2.507; Cl 2.339 -0.692 -0.693; C -1.092 -1.800 -2.299; C -1.135 -2.906 -1.249; N -0.769 -2.395 0.049; C -0.690 -3.346 1.122; H -0.061 -1.428 -2.453; H -1.427 -2.165 -3.280; H -1.786 -0.973 -2.046; H -0.451 -3.735 -1.515; H -2.143 -3.359 -1.181; H 0.304 -3.836 1.067; H -0.759 -2.835 2.092; H -1.454 -4.135 1.033"}}, {"species": "LaCl2(NEtMe)⁻", "spin": "doublet", "⟨S²⟩_in_ωB97M-V": 0.75, "starts_relaxed": {"by the learned potential": 26, "by DFT": 3}, "in_ωB97X-D3(BJ)": {"parts": [{"part": "La", "count": 1, "Hirshfeld_charge_e": 0.23, "Hirshfeld_spin": 0.92}, {"part": "Cl", "count": 2, "distances_Å": {"La–Cl": 2.693}, "Hirshfeld_charge_e": -0.43, "Hirshfeld_spin": 0.01}, {"part": "NEtMe", "count": 1, "distances_Å": {"La–N": 2.311}, "Hirshfeld_charge_e": -0.38, "Hirshfeld_spin": 0.05}], "angles_degrees": {"Cl–La–Cl": [116], "Cl–La–N": [109, 114]}, "zero_point_energy_eV": 3.011, "atoms_Å": "La 0.000 0.000 0.000; Cl 1.815 -1.931 -0.474; Cl -0.791 1.423 -2.150; C -3.237 0.959 0.760; C -3.056 -0.386 1.458; N -1.730 -0.900 1.239; C -1.502 -2.162 1.901; H -3.095 0.867 -0.330; H -4.242 1.378 0.934; H -2.502 1.694 1.134; H -3.834 -1.095 1.088; H -3.263 -0.262 2.546; H -2.191 -2.965 1.552; H -0.475 -2.523 1.710; H -1.622 -2.095 3.006"}}], "run_times": ["ωB97X-D3(BJ) relaxations of a neutral species, with its vibrations, and its single points in four functionals and with spin–orbit coupling, and its ions at that structure, its Hartree–Fock orbitals and its dipole in small fields, in PySCF, 2 runs (14 to 15 atoms): 871 to 1,291 s each on 8 vCPUs (AMD EPYC, Intel Xeon).", "CCSD(T) in a quadruple-zeta basis, in PySCF, 6 runs (15 atoms): 726 to 10,862 s each on 32 vCPUs (AMD EPYC, Intel Xeon).", "search over the ions' shapes, conformers and spins, with the learned potential OrbMol-v2, 4 runs (3 to 15 atoms): 16 to 121 s each on 4 vCPUs (AMD EPYC).", "ωB97X-D3(BJ) relaxations of a cation, with its vibrations, and its single points in four functionals and with spin–orbit coupling, in PySCF, 2 runs (14 to 15 atoms): 521 to 1,294 s each on 8 vCPUs (AMD EPYC).", "ωB97X-D3(BJ) relaxations of an anion, with its vibrations, and its single points in four functionals and with spin–orbit coupling, in PySCF, 2 runs (14 to 15 atoms): 1,057 to 1,753 s each on 8 vCPUs (AMD EPYC).", "search over shapes, conformers and spins, with the learned potential OrbMol-v2 (14 atoms): 35 s on 4 vCPUs (AMD EPYC).", "CCSD(T) in a quadruple-zeta basis, in PySCF, 6 runs (14 atoms): 500 to 5,050 s each on 16 vCPUs (AMD EPYC, Intel Xeon).", "ωB97X-D3(BJ) relaxations of a neutral species, with its vibrations, and its single points in four functionals and with spin–orbit coupling, and its ions at that structure, its Hartree–Fock orbitals and its dipole in small fields, in PySCF, 4 runs (1 to 14 atoms): 20 to 980 s each on 4 vCPUs (AMD EPYC).", "CCSD(T) in a quadruple-zeta basis, in PySCF, 3 runs (1 atoms): 6 to 10 s each on 4 vCPUs (AMD EPYC).", "ωB97X-D3(BJ) relaxations of a cation, with its vibrations, and its single points in four functionals and with spin–orbit coupling, in PySCF, 3 runs (1 to 12 atoms): 14 to 528 s each on 4 vCPUs (AMD EPYC).", "ωB97X-D3(BJ) relaxations of an anion, with its vibrations, and its single points in four functionals and with spin–orbit coupling, in PySCF, 3 runs (1 to 12 atoms): 13 to 654 s each on 4 vCPUs (AMD EPYC).", "CCSD(T) in a quadruple-zeta basis, in PySCF, 6 runs (3 to 12 atoms): 51 to 526 s each on 8 vCPUs (AMD EPYC)."]}